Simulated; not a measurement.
{"material": "amorphous Al₀.₈Hf₀.₂O₁.₆ on monolayer WS₂", "family": "amorphous insulators on monolayer channels", "design": {"channel": "WS2", "host": "Al", "guest": "Hf", "share": 0.2, "nitrogen": 0}, "what": "one periodic stack of amorphous Al₀.₈Hf₀.₂O₁.₆ and monolayer WS₂, with two interfaces", "formula": "Al40Hf10W12H8O84S24", "method": "A stack is periodic, with one perfect trigonal prismatic sheet of 12 formula units between the two faces of a film of the insulator. The film was melted and quenched alone by the learned potential PET-MAD, with every mass set to 25 u, and four hydrogens on each face, which extra anions balance (two H₂O in an oxide). Restraints kept it within 21 Å, the anions apart, and each hydrogen on an anion near its face. That potential, with D3's dispersion, laid the sheet on the film and set the stack's height. Then r²SCAN+rVV10 relaxed its atoms for up to about eight steps at Γ, and r²SCAN at one other k-point lined up the sheet and the film's middle by the potentials at their atoms. The insulator's edges are medians over 6 cells of the glass alone, which PET-MAD quenched and r²SCAN relaxed. They are from PBE0 with 1/ε∞ of exact exchange, in one snapshot of PET-MAD's zero-point and 300 K vibrations. The sheet is cut from the 2H crystal, as r²SCAN+rVV10 relaxes that. Its edges are the free sheet's in HSE06, each moved as spin–orbit coupling moves r²SCAN's. The code is our DFT code, but for the crystal, the spin–orbit shifts and the glass's ε∞, which are VASP's.", "check_against_measurements": {"summary": "This method failed its check, against 20 barriers for holes by photoemission on MoS₂ and WS₂ of one or more layers. A change of insulator was 1.31 eV off (root mean square), where 0.5 was allowed and predicting no change gives 1.28. The values were 1.0 eV off, and the worst, one each of TiO₂ and ZnO, 2.5 eV. Three changes of channel on silica were 0.95 eV off, against 0.57. Six conduction edges by internal photoemission were from 0.4 eV too low to 1.4 eV too high. These figures are from before hydrogen was tethered to the anions in the melt. The channel's gap, which the barrier for electrons subtracts, is unchecked, as are the density, the permittivity and the bonds.", "properties": {}}, "caveats": ["The barriers rest on the dipoles of the film's faces, which the potential and the assumed amount of hydrogen set, and the standard errors leave that out. The potential feels no long-range field, and nothing keeps a film unpolarised. So a stack's barriers are for the film's middle, between faces whose own can differ by 2 eV. An insulator that is grown on a sheet may meet it quite differently, and its screening of the sheet's gap isn't included.", "A stack has a gap if r²SCAN gives it over 0.3 eV at its one k-point. The others are averaged in, and the mean is unsound if they are the majority.", "By our own rule, a cell is partly crystallised if its cations' strongest Bragg peak is over half a perfect crystal's. Glassy ones have 0.15 to 0.4 of it, and some lie between.", "The hybrid's gaps of these glasses can miss those of real films by about 2 eV either way. Silica's is 9.9 eV against a measured 8.9 (Afanas'ev and Stesmans, 2000).", "The quick quench leaves defects in some films, such as molecules of water, or silicon with under four anions."], "against_photoemission": "This very pair wasn't compared. In the check's Al₂O₃ on monolayer WS₂, the barrier for holes is 0.32 eV above one group's measured value. This design may miss by another amount.", "this_stack": {"electron_barrier_ev": 2.077, "hole_barrier_ev": 2.91, "r2scan_gap_at_one_k_point_ev": 2.429}, "mean_of_all_stacks": {"electron_barrier_ev": 1.955, "hole_barrier_ev": 3.032, "percent_with_a_gap": 100.0}, "partly_crystallised": false, "strongest_bragg_peak_of_the_cations": 0.23, "closest_pair_across_without_hydrogen": {"atoms": "S–O", "angstrom": 2.98}, "hydrogens_on_no_anion": 0, "oxygens_with_two_or_more_hydrogens": 0, "quench_ps": 14.4, "structure_from_learned_potential": {"lattice_angstrom": [[10.97, 0.0, 0.0], [-5.485, 9.5, 0.0], [0.0, 0.0, 24.521]], "sites_fractional": [["W", 0.1848, 0.6799, 0.054], ["S", 0.8509, 0.3457, 0.9908], ["S", 0.8495, 0.3459, 0.1181], ["W", 0.3495, 0.0123, 0.054], ["S", 0.0172, 0.6785, 0.9905], ["S", 0.0186, 0.6789, 0.1165], ["W", 0.1829, 0.1787, 0.0545], ["S", 0.8495, 0.846, 0.9912], ["S", 0.8505, 0.846, 0.1177], ["W", 0.3504, 0.5123, 0.055], ["S", 0.0171, 0.1795, 0.9905], ["S", 0.0164, 0.1782, 0.1183], ["W", 0.5168, 0.8459, 0.0539], ["S", 0.1832, 0.5118, 0.9918], ["S", 0.1837, 0.513, 0.1183], ["W", 0.5171, 0.3461, 0.0546], ["S", 0.1828, 0.0123, 0.9902], ["S", 0.1827, 0.0115, 0.1179], ["W", 0.6834, 0.6787, 0.0546], ["S", 0.3505, 0.3461, 0.9911], ["S", 0.3504, 0.3458, 0.1185], ["W", 0.8501, 0.0131, 0.0542], ["S", 0.5165, 0.6778, 0.9907], ["S", 0.5172, 0.6799, 0.1181], ["W", 0.6835, 0.1789, 0.054], ["S", 0.3505, 0.8465, 0.9898], ["S", 0.3506, 0.8465, 0.1176], ["W", 0.8503, 0.5122, 0.0541], ["S", 0.5168, 0.1799, 0.9906], ["S", 0.5169, 0.1791, 0.1177], ["W", 0.0172, 0.8457, 0.054], ["S", 0.6835, 0.5124, 0.9908], ["S", 0.6844, 0.513, 0.1181], ["W", 0.0165, 0.3448, 0.0549], ["S", 0.6837, 0.013, 0.9902], ["S", 0.6831, 0.0127, 0.1177], ["O", 0.4796, 0.4959, 0.4655], ["O", 0.3061, 0.8948, 0.7438], ["O", 0.1084, 0.5397, 0.7242], ["O", 0.6853, 0.2772, 0.878], ["O", 0.0073, 0.1304, 0.8559], ["O", 0.2986, 0.8748, 0.3384], ["O", 0.4373, 0.7421, 0.3215], ["Al", 0.635, 0.2817, 0.5798], ["Al", 0.6672, 0.9841, 0.4736], ["O", 0.8553, 0.4845, 0.3543], ["Al", 0.0323, 0.2233, 0.4951], ["O", 0.0443, 0.0951, 0.5362], ["Al", 0.3113, 0.8576, 0.8157], ["Hf", 0.0324, 0.3375, 0.7297], ["Al", 0.445, 0.8002, 0.5274], ["Hf", 0.2022, 0.7104, 0.6815], ["O", 0.6811, 0.6912, 0.5209], ["O", 0.1643, 0.9469, 0.5255], ["O", 0.5258, 0.8514, 0.5952], ["O", 0.2399, 0.5716, 0.6212], ["Al", 0.9569, 0.4307, 0.3156], ["O", 0.4581, 0.2987, 0.809], ["Al", 0.0987, 0.3059, 0.8413], ["O", 0.5295, 0.5847, 0.6341], ["O", 0.3966, 0.0287, 0.8555], ["O", 0.5173, 0.8077, 0.461], ["Al", 0.6489, 0.6413, 0.451], ["O", 0.1613, 0.2244, 0.3209], ["Al", 0.2116, 0.8494, 0.5693], ["O", 0.0712, 0.6814, 0.3115], ["O", 0.3013, 0.9379, 0.6299], ["O", 0.0974, 0.7072, 0.611], ["Al", 0.4953, 0.8789, 0.7418], ["Al", 0.9247, 0.7855, 0.6766], ["O", 0.4123, 0.6263, 0.5515], ["Hf", 0.0305, 0.0833, 0.6307], ["O", 0.6687, 0.7408, 0.3891], ["O", 0.0417, 0.9783, 0.6943], ["O", 0.357, 0.4813, 0.3705], ["Hf", 0.5357, 0.6231, 0.324], ["Hf", 0.8878, 0.8634, 0.5305], ["O", 0.2306, 0.142, 0.6126], ["O", 0.8057, 0.0172, 0.6404], ["O", 0.0291, 0.3383, 0.5472], ["O", 0.8956, 0.8219, 0.4506], ["O", 0.1463, 0.4961, 0.3072], ["Al", 0.6652, 0.5446, 0.6595], ["Al", 0.7602, 0.0278, 0.7088], ["O", 0.9807, 0.5232, 0.4719], ["O", 0.6264, 0.4119, 0.7091], ["Al", 0.2933, 0.2212, 0.7706], ["O", 0.5797, 0.2606, 0.4049], ["Al", 0.8095, 0.3493, 0.8255], ["O", 0.8146, 0.5102, 0.8037], ["O", 0.1883, 0.3088, 0.7731], ["O", 0.0999, 0.7684, 0.4312], ["O", 0.266, 0.761, 0.5206], ["O", 0.7464, 0.185, 0.5879], ["O", 0.6556, 0.2575, 0.7787], ["Al", 0.2354, 0.6819, 0.3258], ["O", 0.5593, 0.0174, 0.5169], ["O", 0.9665, 0.3468, 0.812], ["Al", 0.6898, 0.4276, 0.383], ["Al", 0.8803, 0.3619, 0.5093], ["Al", 0.8418, 0.1532, 0.3911], ["Hf", 0.4453, 0.87, 0.3894], ["Al", 0.2615, 0.1648, 0.5395], ["Hf", 0.8479, 0.6225, 0.2922], ["Al", 0.6304, 0.4345, 0.7784], ["O", 0.7464, 0.5553, 0.4363], ["O", 0.887, 0.433, 0.5812], ["Al", 0.1846, 0.9644, 0.7296], ["Al", 0.9252, 0.6032, 0.5883], ["O", 0.0461, 0.2752, 0.6507], ["O", 0.6411, 0.508, 0.33], ["Hf", 0.5118, 0.5086, 0.5526], ["Al", 0.2119, 0.9665, 0.4529], ["O", 0.4479, 0.8279, 0.8094], ["O", 0.6969, 0.3096, 0.5086], ["O", 0.6554, 0.8677, 0.7439], ["Al", 0.1133, 0.138, 0.3813], ["O", 0.3755, 0.9702, 0.4388], ["O", 0.2186, 0.5086, 0.4812], ["O", 0.936, 0.7975, 0.3408], ["O", 0.6323, 0.4456, 0.5925], ["Al", 0.4336, 0.6784, 0.6286], ["O", 0.8733, 0.4518, 0.2554], ["Al", 0.658, 0.2385, 0.7049], ["Al", 0.7099, 0.7564, 0.7655], ["O", 0.9081, 0.7148, 0.2203], ["Al", 0.9237, 0.654, 0.4598], ["Al", 0.1691, 0.6393, 0.4613], ["O", 0.7524, 0.7046, 0.7064], ["O", 0.9198, 0.0417, 0.3872], ["Al", 0.9876, 0.0374, 0.797], ["O", 0.8764, 0.2113, 0.4635], ["O", 0.296, 0.3554, 0.5464], ["O", 0.4456, 0.1927, 0.5555], ["O", 0.9288, 0.8688, 0.6091], ["O", 0.701, 0.7125, 0.2703], ["O", 0.8443, 0.3002, 0.6896], ["Al", 0.3732, 0.1218, 0.6398], ["O", 0.1429, 0.7581, 0.839], ["Al", 0.8566, 0.8594, 0.3858], ["O", 0.241, 0.4348, 0.8747], ["Al", 0.1178, 0.8332, 0.3564], ["O", 0.5581, 0.205, 0.6451], ["O", 0.885, 0.7079, 0.8871], ["O", 0.6626, 0.0267, 0.4034], ["Hf", 0.5055, 0.1644, 0.4738], ["Al", 0.6879, 0.0051, 0.585], ["Al", 0.2358, 0.3998, 0.3147], ["O", 0.2646, 0.6745, 0.3997], ["O", 0.603, 0.5857, 0.7967], ["O", 0.9176, 0.1106, 0.7466], ["O", 0.1583, 0.0452, 0.7905], ["Al", 0.3069, 0.4404, 0.4405], ["O", 0.9015, 0.2653, 0.3393], ["O", 0.9205, 0.6893, 0.5301], ["Al", 0.2252, 0.4804, 0.5558], ["O", 0.6136, 0.054, 0.7145], ["O", 0.0487, 0.7723, 0.725], ["O", 0.4032, 0.749, 0.6908], ["O", 0.1502, 0.2618, 0.4376], ["O", 0.3252, 0.1438, 0.7108], ["Al", 0.5362, 0.1992, 0.8374], ["Hf", 0.9598, 0.716, 0.8147], ["O", 0.8483, 0.6154, 0.6461], ["O", 0.15, 0.9995, 0.3893], ["O", 0.3125, 0.1575, 0.4698], ["O", 0.8764, 0.85, 0.7979], ["Al", 0.9106, 0.3048, 0.6183], ["O", 0.3807, 0.4834, 0.2666], ["O", 0.7681, 0.9657, 0.5259], ["H", 0.3927, 0.4368, 0.2356], ["H", 0.9944, 0.7299, 0.2043], ["H", 0.8992, 0.452, 0.2179], ["H", 0.7388, 0.776, 0.24], ["H", 0.5256, 0.5651, 0.821], ["H", 0.4081, 0.0055, 0.8927], ["H", 0.2355, 0.4715, 0.9096], ["H", 0.8687, 0.7751, 0.9061]]}, "structure_after_r2scan": {"lattice_angstrom": [[10.97, 0.0, 0.0], [-5.485, 9.5, 0.0], [0.0, 0.0, 24.521]], "sites_fractional": [["W", 0.2244, 0.7367, 0.0544], ["S", 0.8902, 0.403, 0.9901], ["S", 0.89, 0.4031, 0.1178], ["W", 0.3896, 0.0697, 0.0549], ["S", 0.0581, 0.7364, 0.9903], ["S", 0.0582, 0.7365, 0.1173], ["W", 0.223, 0.2363, 0.0543], ["S", 0.8896, 0.9032, 0.9905], ["S", 0.8901, 0.9029, 0.1183], ["W", 0.3903, 0.5696, 0.0545], ["S", 0.0563, 0.2362, 0.9904], ["S", 0.0564, 0.2363, 0.1184], ["W", 0.5575, 0.9035, 0.0542], ["S", 0.2241, 0.5707, 0.9908], ["S", 0.2234, 0.5695, 0.1186], ["W", 0.5562, 0.4026, 0.0548], ["S", 0.2235, 0.0698, 0.9902], ["S", 0.2224, 0.0693, 0.1184], ["W", 0.7234, 0.7356, 0.0544], ["S", 0.3903, 0.403, 0.9905], ["S", 0.3894, 0.4026, 0.1187], ["W", 0.8897, 0.0698, 0.0543], ["S", 0.5568, 0.736, 0.9904], ["S", 0.5573, 0.7367, 0.1184], ["W", 0.7227, 0.2359, 0.054], ["S", 0.3904, 0.9037, 0.9904], ["S", 0.3909, 0.9032, 0.1185], ["W", 0.8901, 0.5699, 0.054], ["S", 0.5548, 0.2357, 0.9908], ["S", 0.5569, 0.236, 0.1187], ["W", 0.0567, 0.9028, 0.054], ["S", 0.7221, 0.5681, 0.9904], ["S", 0.7234, 0.5691, 0.1184], ["W", 0.0571, 0.403, 0.0542], ["S", 0.7235, 0.07, 0.9899], ["S", 0.7234, 0.07, 0.1183], ["O", 0.4675, 0.4823, 0.4647], ["O", 0.2961, 0.8787, 0.7433], ["O", 0.1007, 0.5257, 0.7246], ["O", 0.6762, 0.2618, 0.8787], ["O", 0.9994, 0.1146, 0.8561], ["O", 0.2844, 0.8547, 0.3379], ["O", 0.4314, 0.7312, 0.3223], ["Al", 0.6257, 0.2665, 0.5801], ["Al", 0.6629, 0.9742, 0.473], ["O", 0.8345, 0.4651, 0.3543], ["Al", 0.0248, 0.2104, 0.4951], ["O", 0.0358, 0.0817, 0.5363], ["Al", 0.3023, 0.8419, 0.8151], ["Hf", 0.0244, 0.3236, 0.73], ["Al", 0.4374, 0.7876, 0.5266], ["Hf", 0.1933, 0.6949, 0.6807], ["O", 0.6707, 0.676, 0.5205], ["O", 0.1467, 0.9258, 0.5257], ["O", 0.5164, 0.8371, 0.5948], ["O", 0.2301, 0.5574, 0.6212], ["Al", 0.9575, 0.4326, 0.318], ["O", 0.4489, 0.2852, 0.8098], ["Al", 0.0841, 0.2901, 0.8427], ["O", 0.5202, 0.5705, 0.6339], ["O", 0.3828, 0.0141, 0.8528], ["O", 0.5117, 0.7952, 0.4605], ["Al", 0.6371, 0.6284, 0.4504], ["O", 0.1546, 0.207, 0.3198], ["Al", 0.2003, 0.8328, 0.5693], ["O", 0.0564, 0.6495, 0.3167], ["O", 0.2894, 0.9223, 0.63], ["O", 0.0859, 0.6904, 0.6108], ["Al", 0.4858, 0.8637, 0.7415], ["Al", 0.9142, 0.7704, 0.6765], ["O", 0.4026, 0.612, 0.5512], ["Hf", 0.0199, 0.0675, 0.631], ["O", 0.6601, 0.7267, 0.3879], ["O", 0.0322, 0.9632, 0.6943], ["O", 0.3463, 0.4661, 0.369], ["Hf", 0.525, 0.6076, 0.3231], ["Hf", 0.88, 0.8479, 0.5302], ["O", 0.2199, 0.1267, 0.6132], ["O", 0.7962, 0.0036, 0.6412], ["O", 0.0187, 0.3231, 0.5475], ["O", 0.8851, 0.8065, 0.4503], ["O", 0.1442, 0.4839, 0.3041], ["Al", 0.655, 0.5297, 0.6594], ["Al", 0.7507, 0.0159, 0.7096], ["O", 0.9687, 0.5047, 0.4723], ["O", 0.6185, 0.3984, 0.7097], ["Al", 0.2838, 0.2057, 0.7711], ["O", 0.5637, 0.2422, 0.406], ["Al", 0.8, 0.3365, 0.8265], ["O", 0.8043, 0.4989, 0.8063], ["O", 0.1794, 0.2946, 0.7742], ["O", 0.0874, 0.7492, 0.432], ["O", 0.2565, 0.7456, 0.5206], ["O", 0.7371, 0.1687, 0.5874], ["O", 0.647, 0.2457, 0.7795], ["Al", 0.2307, 0.6655, 0.3262], ["O", 0.5498, 0.002, 0.5159], ["O", 0.9552, 0.3322, 0.812], ["Al", 0.672, 0.4094, 0.3841], ["Al", 0.8684, 0.3439, 0.5104], ["Al", 0.8359, 0.1418, 0.3909], ["Hf", 0.4371, 0.8564, 0.3895], ["Al", 0.2494, 0.1506, 0.5401], ["Hf", 0.8299, 0.6005, 0.2924], ["Al", 0.621, 0.4215, 0.7791], ["O", 0.7323, 0.539, 0.4368], ["O", 0.8749, 0.416, 0.582], ["Al", 0.1762, 0.95, 0.7289], ["Al", 0.9135, 0.5864, 0.5884], ["O", 0.0366, 0.2603, 0.651], ["O", 0.6227, 0.4888, 0.3312], ["Hf", 0.503, 0.4953, 0.552], ["Al", 0.1985, 0.9483, 0.4533], ["O", 0.437, 0.8096, 0.8088], ["O", 0.6852, 0.2929, 0.5089], ["O", 0.6464, 0.8543, 0.7437], ["Al", 0.1042, 0.122, 0.3804], ["O", 0.3624, 0.9523, 0.4389], ["O", 0.2068, 0.4912, 0.4813], ["O", 0.9243, 0.7764, 0.3408], ["O", 0.6214, 0.4301, 0.5925], ["Al", 0.4244, 0.6643, 0.628], ["O", 0.863, 0.4356, 0.2565], ["Al", 0.6482, 0.2257, 0.7056], ["Al", 0.7004, 0.7426, 0.765], ["O", 0.9101, 0.7035, 0.2231], ["Al", 0.91, 0.6342, 0.4598], ["Al", 0.1579, 0.6228, 0.4614], ["O", 0.7418, 0.6898, 0.7061], ["O", 0.9105, 0.0267, 0.3856], ["Al", 0.9779, 0.0221, 0.7971], ["O", 0.8637, 0.1905, 0.4647], ["O", 0.2859, 0.3404, 0.5466], ["O", 0.4331, 0.1734, 0.5571], ["O", 0.9168, 0.8531, 0.6092], ["O", 0.6885, 0.6889, 0.2678], ["O", 0.8345, 0.2845, 0.6902], ["Al", 0.3648, 0.1078, 0.6387], ["O", 0.1341, 0.7362, 0.8377], ["Al", 0.8482, 0.844, 0.3851], ["O", 0.2099, 0.4138, 0.8841], ["Al", 0.1047, 0.8109, 0.3573], ["O", 0.5498, 0.1908, 0.6455], ["O", 0.9009, 0.7221, 0.8887], ["O", 0.6551, 0.015, 0.4024], ["Hf", 0.4923, 0.1458, 0.4749], ["Al", 0.6796, 0.9893, 0.5852], ["Al", 0.2266, 0.3821, 0.3125], ["O", 0.2574, 0.6592, 0.4008], ["O", 0.5929, 0.5723, 0.7965], ["O", 0.9083, 0.0963, 0.7472], ["O", 0.1483, 0.0291, 0.7902], ["Al", 0.2955, 0.4264, 0.4388], ["O", 0.9104, 0.2695, 0.3449], ["O", 0.9066, 0.6702, 0.53], ["Al", 0.2153, 0.465, 0.5559], ["O", 0.6032, 0.0408, 0.7158], ["O", 0.0379, 0.757, 0.7253], ["O", 0.3945, 0.7342, 0.6905], ["O", 0.14, 0.2464, 0.4369], ["O", 0.3169, 0.1297, 0.711], ["Al", 0.5271, 0.1852, 0.8382], ["Hf", 0.954, 0.7047, 0.8144], ["O", 0.8381, 0.6, 0.6463], ["O", 0.1367, 0.9803, 0.3895], ["O", 0.2993, 0.1385, 0.471], ["O", 0.8665, 0.8351, 0.7973], ["Al", 0.8998, 0.2879, 0.6188], ["O", 0.3737, 0.4682, 0.2655], ["O", 0.7589, 0.9497, 0.5264], ["H", 0.3865, 0.4326, 0.2314], ["H", 0.0017, 0.7244, 0.2108], ["H", 0.8962, 0.4448, 0.2196], ["H", 0.7299, 0.7548, 0.2382], ["H", 0.515, 0.5516, 0.8205], ["H", 0.3499, 0.0007, 0.8901], ["H", 0.228, 0.5083, 0.8878], ["H", 0.8594, 0.7768, 0.9003]]}, "definitions": "The barrier for holes is the channel's valence edge less the insulator's, and that for electrons is the insulator's conduction edge less the channel's. By our own rule, the glass's valence edge passes over one filled level for every 20 anions, which in oxides usually puts it 0.2 to 0.7 eV under the highest, and with nitrogen can put it further. Its conduction edge passes over up to as many empty levels that are spread over fewer than ten atoms.", "run_times": ["r²SCAN and HSE06 on the channel in our DFT code, 2 runs (3 to 12 atoms): 22 to 28 s each on 16 vCPUs (AMD EPYC, Intel Xeon).", "melt, quench and vibrations of the glass with PET-MAD, 6 runs (117 atoms): 940 to 1,363 s each on 4 vCPUs (Intel Xeon).", "r²SCAN relaxation of the glass in our DFT code, 6 runs (117 atoms): 84 to 136 s each on 16 vCPUs (AMD EPYC).", "levels of the glass in our DFT code, once with HSE06 and twice with dielectric-dependent PBE0, 6 runs (117 atoms): 218 to 411 s each on 16 vCPUs (AMD EPYC).", "melt and quench of the film with PET-MAD, 16 runs (142 atoms): 1,001 to 2,588 s each on 4 vCPUs (AMD EPYC, Intel Xeon).", "relaxation of the sheet on the film with PET-MAD and D3, 16 runs (178 atoms): 310 to 1,304 s each on 4 vCPUs (AMD EPYC, Intel Xeon).", "r²SCAN+rVV10 relaxation of the stack in our DFT code, 16 runs (178 atoms): 63 to 173 s each on 16 vCPUs (AMD EPYC, Intel Xeon)."]}